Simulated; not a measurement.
{"material": "amorphous SiO₂/largely crystalline HfO₂ with an oxide layer of 50% Be and 50% Mg, at 10.9×10¹⁴ cations/cm²", "family": "thinner and thicker dipole layers between amorphous silica and largely crystalline hafnia", "design": {"dopant": "Be", "codopant": "Mg", "share": 50, "cations": 12}, "added_cations_1e14_per_cm2": {"Be": 5.44, "Mg": 5.44}, "method": "Learned potentials made this structure. NEP89 quenched the two films, and PET-MAD relaxed them, and then, with every mass set to 25 u, melted the middle of the stack at 5000 K, held it at 3200 K for 4.5 ps, cooled it to 1400 K in 9 ps and then to 100 K, and relaxed it. r²SCAN at 500 eV (PAW, Γ point, dipole correction) then relaxed it for up to 12 steps, towards 0.12 eV/Å. Atoms tagged 0 stayed where the potentials put them, and those tagged 2 moved as one body. The undoped stacks' and crystalline oxides' values were calculated beforehand in the DFT code, with the same PAW files. A threshold shift is the vacuum step of a blank, which is the same stack with a layer of HfO₂, less this stack's. The blank's layer has as many cations as this one. What HSE06 adds to the blank is taken from a blank with eight. No cell was tested for whether bonds still join the silica to the hafnia.", "check_against_measurements": "At this dose the method failed its check. With La, Al and Y, mean shifts from the blank were 0.37 V off, where predicting no shift gives 0.29, though the three came out in the measured order. From the stack with no layer, which wasn't the check's zero, they were 0.20 V off. The measured values were interpolated or scaled from other doses, and the other elements and quantities are unchecked at this one. No measured shift was compared for Be. Measured with Mg alone, in other stacks: −0.2 V (Ritzenthaler et al., ICICDT 2015) and −0.5 V (Sato et al., VLSI Symposium 2008), both at unknown doses.", "limits": "There is no silicon channel, gate metal or fixed charge, and the layer was put at the interface by hand. The potentials have no explicit long-range electrostatics. PET-MAD's energies favour large dipoles more than r²SCAN's do, so it probably exaggerates differences between layers. The slab's free faces can set its gap. The melt's height is fixed by an assumed volume for each oxide, which the added thickness mostly repeats.", "note": "This is one small glass. Its step scatters from glass to glass by 0.6 to 1.2 V, depending on the layer, so only the mean of many is a prediction. A state's shares are as the DFT code divides it among the atoms, and another division would give other shares.", "zero_of_the_shifts": "The blank only adds HfO₂ to HfO₂, which should shift nothing, yet its vacuum step lies 0.41 ± 0.05 V from that of the stack with no layer, for an unknown cause. So the zero of these shifts is unsure by about that much, and those from the blank were mostly more negative than the measured ones. This layer's mean shift is negative from the blank and positive from the stack with no layer, so the calculation doesn't show which way it moves a threshold.", "threshold_shift_of_all_cells_V": {"mean": -0.399, "standard_error": 0.084, "cells": 128, "mean_from_the_stack_with_no_layer": 0.011}, "r2SCAN": {"vacuum_step_hafnia_less_silica_eV": -0.918, "slab_gap_eV": 4.383, "highest_filled_state_shares": {"O": 0.96, "Si": 0.0, "Hf": 0.03, "Mg": 0.0, "Be": 0.0}, "lowest_empty_state_shares": {"O": 0.4, "Si": 0.0, "Hf": 0.6, "Mg": 0.0, "Be": 0.0}, "threshold_shift_V": -1.065, "largest_force_left_eV_per_angstrom": 0.35, "dopants": {"Be": {"effective_coordination_number": 3.41, "oxygen_bond_angstrom": 1.577, "share_of_its_oxygens_on_Si": 0.39, "share_of_its_oxygens_on_Hf": 0.72}, "Mg": {"effective_coordination_number": 4.31, "oxygen_bond_angstrom": 2.037, "share_of_its_oxygens_on_Si": 0.4, "share_of_its_oxygens_on_Hf": 0.76}}, "Si_O_Si_bridges": 41, "oxygens_on_one_Si": 15, "O_O_bonds": 0}, "structure_from_the_learned_potentials": {"cell_angstrom": [10.5, 10.5, 29.0], "elements": "O Si O O O O O O O O O O O Si Si Si O O Si Si O O O O Si Si O Si Si O Si O Si O O O O Si O Si Si O O O Si O O O O O Si O O O O O O O Si O Si O Si O O Si Si Si Si O O O Hf O O Hf Hf O O O O O O O O O O O O Hf O O O Hf O Hf O O O O O O Hf O Hf O O Hf Hf Hf O O Hf O O O Hf Hf O O O O Hf O Hf Hf O Hf O Hf O Hf O O Hf Hf O O O Hf O O O Hf Mg O Mg O O O Be O O O Be Mg Mg Be Mg Be O O Mg O O Be Be O", "tags": "011001110001000011001101111100011001001110000010100101100001111000110011111211222221112122211112112122211122112122221122112121221122211222111212111111111111111111111111", "positions_angstrom": [[9.02, 7.674, 6.338], [8.133, 7.839, 12.495], [3.216, 7.848, 11.285], [6.569, 7.898, 8.948], [5.704, 0.952, 7.99], [1.778, 7.612, 17.194], [0.471, 1.592, 15.546], [2.5, 1.585, 10.238], [7.184, 9.766, 6.4], [5.627, 4.313, 5.772], [6.888, 3.154, 7.657], [1.881, 4.097, 11.107], [9.786, 10.264, 6.298], [10.114, 6.482, 6.676], [3.222, 9.884, 6.618], [6.782, 3.162, 6.029], [7.387, 9.271, 12.824], [4.669, 5.434, 12.964], [4.653, 4.762, 7.038], [9.652, 3.538, 6.313], [5.622, 5.947, 10.596], [9.31, 7.661, 13.613], [3.261, 10.345, 8.17], [5.853, 2.63, 10.023], [5.989, 5.542, 12.114], [2.054, 7.788, 10.103], [1.751, 9.415, 9.977], [5.365, 2.441, 17.098], [9.175, 4.836, 8.935], [6.327, 1.685, 5.538], [5.993, 0.391, 6.466], [7.186, 10.146, 10.374], [3.839, 8.829, 12.439], [0.166, 2.249, 6.171], [3.303, 5.57, 6.613], [7.641, 0.797, 19.306], [5.41, 5.811, 8.004], [2.508, 6.942, 7.03], [5.016, 9.663, 11.681], [5.733, 2.648, 11.6], [7.771, 8.806, 9.654], [2.224, 7.022, 8.623], [3.272, 8.268, 6.538], [9.987, 6.098, 8.268], [8.67, 9.215, 6.829], [1.891, 0.118, 5.997], [8.487, 7.96, 10.879], [4.352, 3.371, 7.874], [3.756, 0.68, 20.087], [10.084, 5.055, 5.866], [0.534, 0.724, 6.7], [9.926, 4.55, 10.337], [1.067, 7.062, 6.319], [1.945, 2.105, 12.901], [7.161, 6.532, 12.627], [8.748, 9.251, 8.45], [8.274, 3.358, 5.457], [9.363, 3.619, 7.896], [5.638, 2.512, 8.463], [4.143, 2.75, 11.962], [6.498, 10.232, 11.848], [2.967, 9.902, 13.263], [0.624, 5.202, 11.254], [4.597, 10.316, 5.898], [0.81, 0.624, 8.33], [6.348, 6.304, 9.204], [2.489, 2.644, 11.503], [2.102, 9.023, 16.391], [2.168, 0.381, 9.22], [7.698, 5.417, 9.199], [5.4, 10.075, 14.643], [1.01, 6.717, 10.757], [5.248, 5.005, 15.934], [7.118, 6.177, 19.623], [7.288, 3.637, 19.915], [1.955, 0.736, 23.11], [1.821, 4.168, 19.212], [0.968, 9.279, 15.261], [3.704, 7.135, 23.542], [3.704, 9.942, 23.483], [7.202, 9.944, 23.49], [7.205, 1.885, 23.541], [3.704, 4.692, 23.488], [0.367, 8.748, 19.814], [7.211, 8.768, 19.829], [8.522, 6.286, 17.57], [8.944, 4.739, 21.534], [1.516, 4.032, 17.176], [8.953, 7.46, 21.727], [8.953, 0.738, 23.113], [5.452, 9.987, 21.529], [5.419, 6.208, 17.712], [3.895, 3.058, 16.685], [5.771, 0.017, 19.497], [3.103, 5.772, 19.1], [1.954, 5.987, 23.115], [5.088, 1.687, 18.486], [10.401, 5.864, 15.332], [8.943, 9.988, 21.529], [10.382, 0.743, 19.244], [7.202, 4.695, 23.496], [5.453, 4.739, 21.534], [5.455, 0.737, 23.114], [6.388, 8.038, 15.852], [6.86, 10.126, 16.019], [0.416, 5.887, 19.274], [3.704, 1.883, 23.54], [0.205, 3.323, 22.015], [2.02, 2.022, 16.706], [8.914, 4.749, 16.167], [1.952, 4.734, 21.532], [3.09, 1.103, 15.191], [3.706, 8.573, 22.012], [1.955, 2.208, 21.723], [5.454, 7.46, 21.729], [1.951, 9.983, 21.528], [5.651, 4.836, 19.357], [1.894, 0.06, 19.53], [0.202, 9.942, 23.48], [0.205, 7.135, 23.54], [9.057, 3.766, 17.908], [3.23, 8.706, 19.794], [0.205, 8.572, 22.011], [6.066, 3.855, 17.521], [7.204, 3.328, 22.018], [8.96, 5.16, 19.358], [7.206, 7.136, 23.543], [3.705, 3.324, 22.014], [2.204, 2.044, 18.74], [9.025, 9.771, 19.264], [0.206, 1.884, 23.54], [8.953, 5.989, 23.118], [5.456, 2.21, 21.729], [6.368, 1.536, 16.268], [6.921, 7.575, 17.93], [5.455, 5.988, 23.119], [8.954, 2.212, 21.727], [0.203, 4.693, 23.486], [8.542, 9.058, 17.384], [1.917, 7.318, 19.214], [3.84, 3.508, 19.897], [1.954, 7.457, 21.725], [0.029, 3.476, 19.971], [7.204, 8.577, 22.015], [7.122, 3.339, 14.206], [3.508, 5.86, 15.25], [1.484, 0.505, 14.083], [0.138, 5.359, 12.76], [4.464, 7.847, 13.612], [6.577, 3.936, 12.193], [3.991, 6.398, 13.876], [2.034, 10.277, 17.478], [3.576, 8.978, 15.753], [5.277, 3.421, 14.671], [3.824, 10.26, 14.749], [1.723, 5.78, 16.178], [9.576, 8.906, 15.421], [10.16, 6.285, 13.838], [8.996, 2.265, 19.332], [9.423, 1.583, 15.316], [8.777, 2.981, 15.096], [7.153, 5.139, 15.27], [3.726, 2.53, 13.996], [5.856, 9.534, 17.807], [6.436, 1.338, 12.283], [3.781, 2.031, 19.334], [5.051, 8.511, 15.029], [8.655, 0.177, 15.216]]}, "structure_after_r2SCAN": {"cell_angstrom": [10.5, 10.5, 29.0], "elements": "O Si O O O O O O O O O O O Si Si Si O O Si Si O O O O Si Si O Si Si O Si O Si O O O O Si O Si Si O O O Si O O O O O Si O O O O O O O Si O Si O Si O O Si Si Si Si O O O Hf O O Hf Hf O O O O O O O O O O O O Hf O O O Hf O Hf O O O O O O Hf O Hf O O Hf Hf Hf O O Hf O O O Hf Hf O O O O Hf O Hf Hf O Hf O Hf O Hf O O Hf Hf O O O Hf O O O Hf Mg O Mg O O O Be O O O Be Mg Mg Be Mg Be O O Mg O O Be Be O", "tags": "011001110001000011001101111100011001001110000010100101100001111000110011111211222221112122211112112122211122112122221122112121221122211222111212111111111111111111111111", "positions_angstrom": [[9.02, 7.674, 6.338], [8.082, 7.841, 12.4], [3.166, 7.746, 11.129], [6.569, 7.898, 8.948], [5.704, 0.952, 7.99], [1.42, 7.608, 16.937], [0.172, 1.456, 15.125], [2.502, 1.634, 10.17], [7.184, 9.766, 6.4], [5.627, 4.313, 5.772], [6.888, 3.154, 7.657], [1.893, 4.206, 10.992], [9.786, 10.264, 6.298], [10.114, 6.482, 6.676], [3.222, 9.884, 6.618], [6.782, 3.162, 6.029], [7.178, 9.172, 12.734], [4.876, 5.478, 13.176], [4.653, 4.762, 7.038], [9.652, 3.538, 6.313], [5.632, 5.9, 10.62], [9.263, 7.751, 13.49], [3.261, 10.345, 8.17], [5.79, 2.618, 10.028], [6.074, 5.475, 12.128], [1.96, 7.795, 10.042], [1.716, 9.436, 9.968], [4.84, 2.554, 16.476], [9.175, 4.836, 8.935], [6.327, 1.685, 5.538], [5.993, 0.391, 6.466], [7.125, 10.169, 10.336], [3.686, 8.821, 12.237], [0.166, 2.249, 6.171], [3.303, 5.57, 6.613], [7.149, 0.813, 18.985], [5.41, 5.811, 8.004], [2.508, 6.942, 7.03], [4.874, 9.64, 11.483], [5.619, 2.621, 11.604], [7.743, 8.839, 9.633], [2.224, 7.022, 8.623], [3.272, 8.268, 6.538], [9.987, 6.098, 8.268], [8.67, 9.215, 6.829], [1.891, 0.118, 5.997], [8.493, 8.008, 10.822], [4.352, 3.371, 7.874], [3.322, 0.717, 19.708], [10.084, 5.055, 5.866], [0.534, 0.724, 6.7], [9.898, 4.542, 10.342], [1.067, 7.062, 6.319], [1.757, 2.19, 12.742], [7.295, 6.432, 12.524], [8.748, 9.251, 8.45], [8.274, 3.358, 5.457], [9.363, 3.619, 7.896], [5.638, 2.512, 8.463], [4.038, 2.838, 11.952], [6.346, 10.192, 11.77], [2.738, 9.88, 12.967], [0.599, 5.258, 11.203], [4.597, 10.316, 5.898], [0.81, 0.624, 8.33], [6.348, 6.304, 9.204], [2.43, 2.724, 11.407], [1.78, 8.987, 16.118], [2.168, 0.381, 9.22], [7.698, 5.417, 9.199], [5.102, 10.012, 14.412], [0.855, 6.786, 10.663], [5.158, 5.375, 15.632], [6.644, 6.167, 19.346], [6.756, 3.618, 19.591], [1.455, 0.728, 22.781], [1.306, 4.13, 18.883], [0.694, 9.249, 14.959], [3.204, 7.127, 23.213], [3.204, 9.934, 23.154], [6.702, 9.936, 23.161], [6.706, 1.877, 23.212], [3.204, 4.684, 23.159], [-0.133, 8.743, 19.5], [6.742, 8.78, 19.517], [8.141, 6.299, 17.316], [8.444, 4.731, 21.205], [0.882, 3.982, 16.886], [8.453, 7.452, 21.398], [8.453, 0.73, 22.784], [4.953, 9.979, 21.2], [4.979, 6.289, 17.476], [3.208, 3.025, 16.238], [5.267, 0.088, 19.102], [2.603, 5.73, 18.716], [1.454, 5.978, 22.786], [4.511, 1.668, 17.881], [10.212, 5.96, 15.194], [8.443, 9.979, 21.199], [9.907, 0.75, 18.885], [6.702, 4.686, 23.167], [4.953, 4.73, 21.204], [4.955, 0.729, 22.785], [5.964, 7.826, 15.606], [6.532, 10.145, 15.79], [-0.065, 5.871, 19.003], [3.204, 1.875, 23.211], [-0.295, 3.315, 21.686], [1.567, 1.898, 16.43], [8.79, 4.724, 15.946], [1.452, 4.726, 21.203], [2.782, 0.994, 14.953], [3.206, 8.564, 21.682], [1.455, 2.2, 21.394], [4.954, 7.452, 21.4], [1.452, 9.975, 21.198], [5.13, 4.826, 19.039], [1.444, 0.068, 19.23], [-0.298, 9.934, 23.151], [-0.295, 7.127, 23.211], [8.535, 3.754, 17.656], [2.752, 8.694, 19.495], [-0.295, 8.564, 21.681], [5.416, 3.946, 17.17], [6.704, 3.32, 21.688], [8.462, 5.156, 19.078], [6.706, 7.128, 23.214], [3.205, 3.315, 21.685], [1.703, 2.037, 18.461], [8.564, 9.795, 18.985], [-0.294, 1.875, 23.21], [8.453, 5.981, 22.789], [4.956, 2.202, 21.399], [6.095, 1.573, 15.98], [6.542, 7.57, 17.719], [4.955, 5.98, 22.789], [8.454, 2.203, 21.397], [-0.297, 4.685, 23.156], [8.114, 9.073, 17.089], [1.434, 7.286, 18.943], [3.38, 3.486, 19.545], [1.454, 7.449, 21.396], [-0.47, 3.451, 19.659], [6.704, 8.569, 21.685], [6.834, 3.059, 14.36], [3.219, 5.854, 14.978], [1.252, 0.453, 13.755], [0.21, 5.441, 12.726], [4.221, 7.83, 13.413], [6.515, 3.844, 12.223], [3.761, 6.389, 13.654], [1.643, 10.251, 17.197], [3.262, 8.929, 15.515], [4.983, 3.369, 14.798], [3.525, 10.215, 14.501], [1.516, 5.722, 15.99], [9.31, 8.939, 15.24], [10.103, 6.389, 13.733], [8.488, 2.269, 19.018], [9.154, 1.516, 15.018], [8.637, 2.953, 14.913], [7.046, 5.037, 15.046], [3.313, 2.691, 14.058], [5.448, 9.527, 17.469], [6.256, 1.273, 12.268], [3.324, 2.044, 18.886], [4.712, 8.466, 14.846], [8.321, 0.176, 14.959]]}, "run_times": ["melt and quench of 2 cells with the learned potential PET-MAD, 64 runs (168 atoms): 2,767 to 6,503 s each on 4 vCPUs (AMD EPYC, Intel Xeon).", "r²SCAN relaxation, 128 runs (168 atoms): 121 to 727 s each on 16 vCPUs (AMD EPYC, Intel Xeon).", "HSE06 single point, 4 runs (168 atoms): 395 to 955 s each on 16 vCPUs (AMD EPYC, Intel Xeon)."]}